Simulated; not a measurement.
{"formula": "NbPd3Zn2", "space_group": "P4/mmm", "property": "surface energy and work function", "of": {"face": "(1 0 0)", "termination": "half a plane of NbZn2, with 3 Pd at 1.43 Å beneath it as cut"}, "method": {"name": "r²SCAN on a slab", "program": "dft", "known_error": "In our r²SCAN tests, work functions were 0.2 eV too low on average and up to 0.7 (37 faces of 16 crystals), and five elements' mean surface energies within 21% of measurement; compounds' are untested."}, "notes": ["The surface stress is rough: in our test on one face of a metal, it went from 0.8 to 1.9 N/m with the mesh and the thickness.", "The cut leaves half of one plane on each side, and a face that ends in a whole plane can have very different values.", "The slab is bare and stoichiometric. A learned potential (PET-OMat) chose its cut and starting positions, from which r²SCAN relaxed it. A reconstruction may have been missed, and no other thickness was tried."], "values": {"surface_energy_J_per_m2": 1.97, "work_function_eV": 4.14, "tensile_surface_stress_averaged_over_directions_N_per_m": 2.3, "outer_atoms_move_out_from_slab_middle_A": {"Nb": -0.19, "Zn": -0.07}}, "structure": {"cell": {"a": 2.862, "c": 10.723}, "sites": [["Nb", "1a", 0, 0, 0], ["Pd", "1d", 0.5, 0.5, 0.5], ["Pd", "2h", 0.5, 0.5, 0.1861], ["Zn", "2g", 0, 0, 0.3429]], "relaxed_in": "r²SCAN", "starting_structure": "a calculated one from the Alexandria database", "slab": {"atoms": 60, "thickness_A": 14.3, "surface_cell": {"a": 2.86, "b": 21.45, "gamma": 90.0}}}, "ground_state": {"method": "r²SCAN", "program": "dft", "energy_above_hull_meV_per_atom": 6, "magnetic_order": "none"}, "notes_on_the_results": {"notes": ["The cut breaks 26.1 Pd–Zn (2.63 Å), 13.0 Nb–Pd (2.84 Å), 9.8 Pd–Pd (2.86 Å), 6.5 Zn–Zn (2.86 Å) and 3.3 Nb–Nb (2.86 Å) bonds per nm², for the two new faces together.", "Another cut of this face gives 2.01 J/m², as the mean of its two sides.", "Another cut of this face gives 1.98 J/m²."]}, "run_times": {"this_property": ["The learned potential PET-OMat, first guess at the structure, which DFT may not use (6 atoms): 11 s on 4 vCPUs (AMD EPYC).", "The learned potential PET-OMat, screening and relaxations of candidate slabs, 3 runs (at most 112 atoms): from 15 s (1 face) to 3.5 min (14 faces) on 16 vCPUs, summing to 4.7 min.", "r²SCAN relaxation in a fixed cell, 6 runs (cell with vacuum): from 14 s (12 atoms, 91 k-points, 4 steps) to 5.1 min (60 atoms, 26 k-points, 7 steps) on 16 vCPUs (Intel Xeon), summing to 9.9 min.", "r²SCAN relaxation in a fixed cell (6 atoms, 169 k-points, cell with vacuum, 4 steps): 25 s on 4 vCPUs (Intel Xeon).", "r²SCAN single point, 6 runs: from 25 s (12 atoms, 1,311 k-points) to 79 s (60 atoms, 57 k-points, cell with vacuum) on 16 vCPUs, summing to 5.9 min.", "r²SCAN single point, 6 runs: from 27 s (6 atoms, 2,527 k-points) to 95 s (12 atoms, 190 k-points, cell with vacuum) on 4 vCPUs (Intel Xeon), summing to 5.5 min.", "Together these used 5.9 vCPU-hours.", "These runs were for 7 cuts of its faces together."]}}